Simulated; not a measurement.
{"formula": "C4H7AsO2S2", "space_group": "Fdd2", "property": "relaxed structure and formation energy", "method": {"name": "r²SCAN+rVV10", "program": "dft", "known_error": "On molecular and organic crystals with hydrogen in our tests, none with a Hubbard U, it put 14 formation energies 0.1 eV per atom below their measured enthalpies, and made volumes 5% too small, on average. Its competing phases and elements may have used any of our builds. Put on one zero, their energies agreed within 0.13 meV per atom in nine of ten, but about one magnetic run in fifty ended in another state."}, "notes": ["The hull is built from a list of measured and predicted phases of these elements, in the same method. Most of those were relaxed by a learned potential and then loosely by DFT, which in a few left the potential's cell as it was.", "The formation energy leaves out zero-point energy, which matters with so much hydrogen.", "The cohesive energy is relative to free atoms, and not to free molecules.", "An organic compound can lie far above the hull and still keep, since its bonds change only over high barriers.", "The groups are judged by their atoms' distances, and leave out bonds to metals.", "A label such as C1 counts that element's sites, in the structure's order.", "Our list of phases has no other structure of this formula, so none was compared.", "In a crystal of molecules, the gap in r²SCAN+rVV10 was typically 35 to 45% narrower than by G₀W₀ in our tests."], "structure": {"cell": {"a": 12.584, "b": 32.722, "c": 6.479}, "sites": [["C", "16b", 0.0008, 0.0594, 0], ["C", "16b", 0.0178, 0.2769, 0.3333], ["C", "16b", 0.081, 0.0794, 0.1445], ["C", "16b", 0.085, 0.3007, 0.4872], ["H", "16b", 0.0232, 0.1578, 0.0528], ["H", "16b", 0.0212, 0.471, 0.5547], ["H", "16b", 0.038, 0.2427, 0.9159], ["H", "16b", 0.0373, 0.0923, 0.2756], ["H", "16b", 0.0709, 0.4221, 0.4911], ["H", "16b", 0.0676, 0.2573, 0.237], ["H", "16b", 0.1284, 0.2781, 0.5797], ["As", "16b", 0.0642, 0.3509, 0.0401], ["O", "16b", 0.0205, 0.3226, 0.6286], ["O", "16b", 0.1219, 0.3635, 0.2913], ["S", "16b", 0.054, 0.0548, 0.7384], ["S", "16b", 0.0641, 0.191, 0.6676]], "relaxed_in": "r²SCAN+rVV10", "before_relaxation": {"source": "a measured one from the Crystallography Open Database", "space_group": "Fdd2", "cell": {"a": 12.634, "b": 33.36, "c": 6.547}, "sites": [["C", "16b", 0.0021, 0.0594, 0], ["C", "16b", 0.018, 0.2777, 0.3355], ["C", "16b", 0.0814, 0.0794, 0.1448], ["C", "16b", 0.085, 0.3013, 0.4881], ["H", "16b", 0.016, 0.1589, 0.0754], ["H", "16b", 0.016, 0.4666, 0.5423], ["H", "16b", 0.0343, 0.2404, 0.8994], ["H", "16b", 0.0409, 0.0907, 0.2674], ["H", "16b", 0.0551, 0.425, 0.4974], ["H", "16b", 0.0623, 0.2612, 0.2393], ["H", "16b", 0.1232, 0.2821, 0.5684], ["As", "16b", 0.063, 0.35, 0.0452], ["O", "16b", 0.0206, 0.323, 0.6277], ["O", "16b", 0.1208, 0.3629, 0.2912], ["S", "16b", 0.0566, 0.0552, 0.7414], ["S", "16b", 0.0637, 0.1909, 0.6709]]}}, "values": {"formation_energy_eV_per_atom": -0.328, "energy_above_hull_meV_per_atom": 159, "cohesive_energy_eV_per_atom": 4.21, "band_gap_eV": 3.55, "gap_is_direct": false, "least_direct_gap_eV": 3.58, "density_g_per_cm3": 2.25, "volume_Å3_per_atom": 10.42, "magnetic_order": "none", "covalent_groups_of_non_metals_per_formula_unit": {"C4H7AsO2S2": 1}, "dimensions_of_bonding": 0, "is_polar": true, "nearest_neighbours_Å": {"H–O": 0.98, "C–H": 1.09, "C–O": 1.42, "C–S": 1.82, "As–O": 1.83}, "neighbours": {"C1 and C2": "2 H at 1.09 Å (108° apart), 1 C at 1.52 Å and 1 S at 1.82 to 1.83 Å (C–C–S 111 to 114°)", "C3 and C4": "1 H at 1.10 Å, 1 O at 1.42 to 1.43 Å and 2 C at 1.52 to 1.54 Å", "H1": "1 O at 0.98 Å, facing 1 O at 1.96 Å (O–H···O 152°)", "H2, H3, H4, H5, H6 and H7": "1 C at 1.09 to 1.10 Å", "As": "1 O at 1.83 Å and 2 S at 2.27 Å [AsOS₂ trigonal pyramid]", "O1": "1 H at 0.98 Å and 1 C at 1.42 Å", "O2": "1 C at 1.43 Å and 1 As at 1.83 Å (C–O–As 114°)", "S1 and S2": "1 C at 1.82 to 1.83 Å and 1 As at 2.27 Å (C–S–As 94 to 99°)"}, "lowest_mixture_of_other_formulas": [{"formula": "H2O", "space_group": "R-3", "share_of_atoms": 0.375, "formation_energy_eV_per_atom": -1.067, "structure_is_from": "the Materials Project"}, {"formula": "CH4", "space_group": "I-43m", "share_of_atoms": 0.234, "formation_energy_eV_per_atom": -0.258, "structure_is_from": "the Materials Project"}, {"formula": "C", "share_of_atoms": 0.203}, {"formula": "As2S3", "space_group": "P2_1/c", "share_of_atoms": 0.156, "formation_energy_eV_per_atom": -0.172, "structure_is_from": "the Materials Project"}, {"formula": "S", "share_of_atoms": 0.031}], "energy_above_that_mixture_meV_per_atom": 159}, "measured": ["Measured at 122 K: a = 12.634 Å, b = 33.360 Å and c = 6.547 Å (Kolozsi et al., Inorganic Chemistry, 2008; COD 4304853). The relaxed volume is 3.3% smaller. In the measured cell, the relaxed fractional coordinates put every atom but H within 0.05 Å of its measured place, and every H within 0.23 Å. A measured place of H is often rough, above all where it was found with X-rays, which hardly see H and put it too near the atom that it is bonded to.", "Measured: volume 10.78 Å³/atom (122 K, diffraction)."], "notes_on_the_results": {"notes": ["DFT reaches this structure both by itself and after a learned potential has taken the relaxation's first steps. No distortion of lower symmetry was looked for, except any that an order of spins or orbitals brings, so the crystal may be unstable against one.", "The strongest bonds, judged by their lengths, form separate C₄H₇AsO₂S₂ groups, and the shortest contact between those is H–O at 1.96 Å. Between atoms other than H it is O–O at 2.86 Å.", "The formation energy is relative to graphite, H₂ molecules, grey As, O₂ molecules and orthorhombic S₈.", "The relaxed crystal is itself among the listed phases, and the Materials Project or the COD lists a sample in its space group.", "No moments survive from a start with parallel spins.", "The band gap is indirect, from Γ to a point near k = (0, 0, 0.31). The least direct gap lies at a point near k = (0, 0, 0.25). Here k is in the reciprocal axes of the conventional cell."]}, "run_times": {"relaxation_and_ground_state": ["The learned potential PET-MAD, first guess at the structure, which DFT may not use (64 atoms): 27 s on 4 vCPUs (AMD EPYC).", "r²SCAN+rVV10 single point, 2 runs (64 atoms, 15 k-points, spin-polarised): 61 to 72 s each on 4 vCPUs (Intel Xeon 6975P-C).", "r²SCAN+rVV10 relaxation, 3 runs (64 atoms): from 59 s (9 k-points, 5 steps) to 82 s (15 k-points, 11 steps) on 4 vCPUs, summing to 3.4 min.", "r²SCAN+rVV10 relaxation (64 atoms, 72 k-points, 2 steps): 4 s on one H100 GPU.", "r²SCAN+rVV10 single point with band energies, 3 runs (64 atoms, 15 k-points): from 39 s (bands at 22 k-points) to 2.7 min (bands at 31 k-points) on 4 vCPUs, summing to 5.2 min.", "Together these used 45 vCPU-minutes and 4 s of an H100."]}}